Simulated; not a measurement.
{"material": "amorphous Al₀.₅Ta₀.₅O₁.₇₁N₀.₁₉ on monolayer MoSe₂", "family": "amorphous insulators on monolayer channels", "design": {"channel": "MoSe2", "host": "Ta", "guest": "Al", "share": 0.5, "nitrogen": 0.1}, "what": "one periodic stack of amorphous Al₀.₅Ta₀.₅O₁.₇₁N₀.₁₉ and monolayer MoSe₂, with two interfaces", "formula": "Al22Mo12Ta22H8N8O80Se24", "method": "A stack is periodic, with one perfect trigonal prismatic sheet of 12 formula units between the two faces of a film of the insulator. The film was melted and quenched alone by the learned potential PET-MAD, with every mass set to 25 u, and four hydrogens on each face, which extra anions balance (two H₂O in an oxide). Restraints kept it within 21 Å, the anions apart, and each hydrogen on an anion near its face. That potential, with D3's dispersion, laid the sheet on the film and set the stack's height. Then r²SCAN+rVV10 relaxed its atoms for up to about eight steps at Γ, and r²SCAN at one other k-point lined up the sheet and the film's middle by the potentials at their atoms. The insulator's edges are medians over 6 cells of the glass alone, which PET-MAD quenched and r²SCAN relaxed. They are from PBE0 with 1/ε∞ of exact exchange, in one snapshot of PET-MAD's zero-point and 300 K vibrations. The sheet is cut from the 2H crystal, as r²SCAN+rVV10 relaxes that. Its edges are the free sheet's in HSE06, each moved as spin–orbit coupling moves r²SCAN's. The code is our DFT code, but for the crystal, the spin–orbit shifts and the glass's ε∞, which are VASP's.", "check_against_measurements": {"summary": "This method failed its check, against 20 barriers for holes by photoemission on MoS₂ and WS₂ of one or more layers. A change of insulator was 1.31 eV off (root mean square), where 0.5 was allowed and predicting no change gives 1.28. The values were 1.0 eV off, and the worst, one each of TiO₂ and ZnO, 2.5 eV. Three changes of channel on silica were 0.95 eV off, against 0.57. Six conduction edges by internal photoemission were from 0.4 eV too low to 1.4 eV too high. These figures are from before hydrogen was tethered to the anions in the melt. The channel's gap, which the barrier for electrons subtracts, is unchecked, as are the density, the permittivity and the bonds.", "properties": {}}, "caveats": ["The barriers rest on the dipoles of the film's faces, which the potential and the assumed amount of hydrogen set, and the standard errors leave that out. The potential feels no long-range field, and nothing keeps a film unpolarised. So a stack's barriers are for the film's middle, between faces whose own can differ by 2 eV. An insulator that is grown on a sheet may meet it quite differently, and its screening of the sheet's gap isn't included.", "A stack has a gap if r²SCAN gives it over 0.3 eV at its one k-point. The others are averaged in, and the mean is unsound if they are the majority.", "By our own rule, a cell is partly crystallised if its cations' strongest Bragg peak is over half a perfect crystal's. Glassy ones have 0.15 to 0.4 of it, and some lie between.", "The hybrid's gaps of these glasses can miss those of real films by about 2 eV either way. Silica's is 9.9 eV against a measured 8.9 (Afanas'ev and Stesmans, 2000).", "The quick quench leaves defects in some films, such as molecules of water, or silicon with under four anions."], "this_stack": {"electron_barrier_ev": 1.293, "hole_barrier_ev": 2.243, "r2scan_gap_at_one_k_point_ev": 2.001}, "mean_of_all_stacks": {"electron_barrier_ev": 0.963, "hole_barrier_ev": 2.58, "percent_with_a_gap": 100.0}, "partly_crystallised": false, "strongest_bragg_peak_of_the_cations": 0.201, "closest_pair_across_without_hydrogen": {"atoms": "Se–O", "angstrom": 2.99}, "hydrogens_on_no_anion": 0, "oxygens_with_two_or_more_hydrogens": 0, "quench_ps": 14.7, "structure_from_learned_potential": {"lattice_angstrom": [[11.46, 0.0, 0.0], [-5.73, 9.924, 0.0], [0.0, 0.0, 26.937]], "sites_fractional": [["Mo", 0.1673, 0.6614, 0.0593], ["Se", 0.8343, 0.328, 0.9969], ["Se", 0.8339, 0.3283, 0.1196], ["Mo", 0.333, 0.9937, 0.0587], ["Se", 0.0022, 0.6617, 0.9979], ["Se", 0.9994, 0.6612, 0.1205], ["Mo", 0.1675, 0.1603, 0.059], ["Se", 0.8337, 0.8272, 0.9968], ["Se", 0.8309, 0.8254, 0.1191], ["Mo", 0.3331, 0.4946, 0.0585], ["Se", 0.0005, 0.1596, 0.9982], ["Se", 0.9991, 0.1599, 0.1197], ["Mo", 0.4997, 0.8275, 0.0585], ["Se", 0.1666, 0.495, 0.9973], ["Se", 0.1667, 0.4939, 0.1202], ["Mo", 0.4996, 0.3271, 0.0584], ["Se", 0.1667, 0.994, 0.9972], ["Se", 0.1665, 0.9936, 0.1205], ["Mo", 0.6653, 0.66, 0.0578], ["Se", 0.3328, 0.3272, 0.9971], ["Se", 0.3336, 0.3283, 0.1198], ["Mo", 0.8319, 0.9926, 0.0586], ["Se", 0.4988, 0.6608, 0.9968], ["Se", 0.4999, 0.6609, 0.1197], ["Mo", 0.6671, 0.1609, 0.0584], ["Se", 0.3325, 0.8269, 0.9973], ["Se", 0.3341, 0.8285, 0.1203], ["Mo", 0.8342, 0.495, 0.0584], ["Se", 0.4998, 0.1604, 0.9971], ["Se", 0.5006, 0.161, 0.1196], ["Mo", 0.0001, 0.8273, 0.0588], ["Se", 0.6663, 0.4932, 0.997], ["Se", 0.6663, 0.4941, 0.1196], ["Mo", 0.0007, 0.3281, 0.0586], ["Se", 0.6666, 0.994, 0.9969], ["Se", 0.6662, 0.9943, 0.12], ["O", 0.9971, 0.0023, 0.3161], ["O", 0.2551, 0.0283, 0.679], ["O", 0.8952, 0.6563, 0.4886], ["O", 0.2833, 0.3036, 0.3144], ["Ta", 0.114, 0.2936, 0.8394], ["O", 0.3946, 0.6873, 0.682], ["N", 0.1687, 0.1088, 0.4784], ["O", 0.9193, 0.5454, 0.4102], ["Al", 0.2877, 0.2057, 0.2649], ["O", 0.5609, 0.0198, 0.3025], ["O", 0.7553, 0.0066, 0.3372], ["Al", 0.0149, 0.176, 0.7335], ["O", 0.4754, 0.6338, 0.4764], ["O", 0.9797, 0.9494, 0.6631], ["Ta", 0.2743, 0.7837, 0.4619], ["O", 0.3699, 0.2085, 0.7646], ["O", 0.191, 0.9477, 0.7761], ["O", 0.0749, 0.6946, 0.6853], ["O", 0.5511, 0.2919, 0.6026], ["N", 0.6836, 0.8184, 0.7218], ["O", 0.4346, 0.2819, 0.2311], ["O", 0.492, 0.7553, 0.579], ["O", 0.3112, 0.7375, 0.8486], ["Ta", 0.7383, 0.1345, 0.279], ["Al", 0.0671, 0.258, 0.5597], ["O", 0.9796, 0.2314, 0.8893], ["Ta", 0.1633, 0.1217, 0.653], ["Ta", 0.2066, 0.3779, 0.3542], ["O", 0.3606, 0.9961, 0.4657], ["O", 0.8619, 0.0944, 0.2472], ["O", 0.4833, 0.8715, 0.4858], ["O", 0.6057, 0.7928, 0.3941], ["O", 0.4392, 0.4991, 0.6138], ["O", 0.8771, 0.6261, 0.8969], ["O", 0.2249, 0.0341, 0.2763], ["O", 0.2151, 0.635, 0.4157], ["Ta", 0.3763, 0.0711, 0.7311], ["O", 0.1725, 0.3391, 0.4283], ["O", 0.2273, 0.3599, 0.5325], ["O", 0.7585, 0.9575, 0.6132], ["Al", 0.6468, 0.2876, 0.6514], ["O", 0.6, 0.1615, 0.5187], ["Ta", 0.0801, 0.5605, 0.563], ["O", 0.8687, 0.3008, 0.43], ["Ta", 0.5339, 0.6127, 0.4131], ["O", 0.2313, 0.9028, 0.8651], ["Ta", 0.1245, 0.9213, 0.3284], ["O", 0.9657, 0.4498, 0.5129], ["N", 0.6899, 0.5894, 0.4065], ["Al", 0.8663, 0.4391, 0.4626], ["O", 0.148, 0.1498, 0.8372], ["O", 0.805, 0.2621, 0.3271], ["O", 0.1342, 0.1741, 0.231], ["O", 0.7556, 0.2208, 0.6388], ["O", 0.6191, 0.2987, 0.3792], ["O", 0.5361, 0.1846, 0.699], ["Al", 0.7288, 0.2402, 0.3865], ["Ta", 0.3185, 0.5971, 0.8121], ["O", 0.9796, 0.6331, 0.5911], ["N", 0.1852, 0.2436, 0.7045], ["Al", 0.6056, 0.3121, 0.5326], ["N", 0.5029, 0.6921, 0.7882], ["O", 0.7268, 0.6247, 0.8138], ["O", 0.3931, 0.9147, 0.7581], ["Ta", 0.8852, 0.6409, 0.6664], ["O", 0.179, 0.5125, 0.3235], ["O", 0.2215, 0.5914, 0.6199], ["O", 0.2114, 0.0253, 0.3814], ["Al", 0.9747, 0.0335, 0.2521], ["O", 0.4361, 0.7628, 0.3177], ["Al", 0.5348, 0.0468, 0.4721], ["O", 0.7723, 0.4578, 0.6683], ["Ta", 0.8184, 0.6608, 0.5489], ["Al", 0.3414, 0.3401, 0.745], ["Ta", 0.2672, 0.6959, 0.3477], ["O", 0.9563, 0.7702, 0.3522], ["O", 0.594, 0.979, 0.6931], ["O", 0.0279, 0.2421, 0.3462], ["O", 0.6213, 0.0692, 0.4112], ["Ta", 0.5159, 0.8178, 0.7289], ["O", 0.6921, 0.2165, 0.227], ["Ta", 0.2158, 0.7999, 0.8056], ["Ta", 0.579, 0.787, 0.5191], ["O", 0.9626, 0.8684, 0.8428], ["Ta", 0.5626, 0.9177, 0.3599], ["O", 0.13, 0.8156, 0.4439], ["O", 0.0299, 0.6848, 0.8078], ["O", 0.3886, 0.5371, 0.3706], ["N", 0.2285, 0.6394, 0.7604], ["O", 0.0372, 0.122, 0.5992], ["O", 0.83, 0.7305, 0.619], ["Ta", 0.8867, 0.6877, 0.4148], ["O", 0.0328, 0.4332, 0.6923], ["O", 0.6925, 0.3874, 0.4723], ["N", 0.2119, 0.691, 0.5225], ["O", 0.2826, 0.409, 0.7906], ["O", 0.4465, 0.3254, 0.525], ["O", 0.9214, 0.8658, 0.4414], ["Al", 0.8963, 0.9387, 0.6044], ["O", 0.6773, 0.6906, 0.5328], ["O", 0.9502, 0.8917, 0.2212], ["Al", 0.9221, 0.0678, 0.3565], ["O", 0.1865, 0.7895, 0.3215], ["Ta", 0.1728, 0.6064, 0.691], ["Al", 0.6054, 0.4019, 0.4205], ["O", 0.4417, 0.3869, 0.4324], ["O", 0.7215, 0.4812, 0.558], ["O", 0.7506, 0.9349, 0.5], ["O", 0.0209, 0.3587, 0.5946], ["Al", 0.9892, 0.2521, 0.4429], ["O", 0.9761, 0.1872, 0.5048], ["O", 0.5067, 0.4781, 0.7323], ["O", 0.9286, 0.085, 0.4209], ["Al", 0.0841, 0.0006, 0.8031], ["Al", 0.8911, 0.6839, 0.8374], ["O", 0.8997, 0.1557, 0.6863], ["O", 0.9734, 0.0097, 0.7571], ["N", 0.8287, 0.7007, 0.7218], ["O", 0.389, 0.858, 0.3922], ["O", 0.294, 0.22, 0.6093], ["Al", 0.9322, 0.3029, 0.6509], ["Ta", 0.2932, 0.2971, 0.4819], ["O", 0.0076, 0.2661, 0.7844], ["Al", 0.4427, 0.3607, 0.591], ["Al", 0.2144, 0.9964, 0.4459], ["Al", 0.3972, 0.6214, 0.6189], ["O", 0.2124, 0.4716, 0.8666], ["Ta", 0.9395, 0.9948, 0.4856], ["Al", 0.7344, 0.0555, 0.6549], ["Al", 0.8673, 0.8777, 0.7145], ["O", 0.9366, 0.8948, 0.5451], ["Ta", 0.6391, 0.6412, 0.7584], ["H", 0.6354, 0.2557, 0.2324], ["H", 0.8721, 0.8058, 0.2272], ["H", 0.4362, 0.233, 0.2024], ["H", 0.129, 0.2469, 0.2156], ["H", 0.9768, 0.8923, 0.8775], ["H", 0.7892, 0.5755, 0.9114], ["H", 0.255, 0.8715, 0.8945], ["H", 0.9526, 0.2762, 0.9129]]}, "structure_after_r2scan": {"lattice_angstrom": [[11.46, 0.0, 0.0], [-5.73, 9.924, 0.0], [0.0, 0.0, 26.937]], "sites_fractional": [["Mo", 0.1553, 0.6021, 0.0561], ["Se", 0.822, 0.2694, 0.9935], ["Se", 0.8227, 0.2691, 0.1165], ["Mo", 0.3213, 0.9358, 0.0551], ["Se", 0.9912, 0.6027, 0.994], ["Se", 0.9881, 0.6023, 0.1174], ["Mo", 0.1542, 0.1008, 0.0548], ["Se", 0.8221, 0.7697, 0.9934], ["Se", 0.8199, 0.7667, 0.1162], ["Mo", 0.3215, 0.4356, 0.0548], ["Se", 0.9875, 0.1002, 0.9934], ["Se", 0.9877, 0.1013, 0.1165], ["Mo", 0.4883, 0.7691, 0.0552], ["Se", 0.1549, 0.4365, 0.9937], ["Se", 0.1549, 0.4338, 0.1172], ["Mo", 0.4884, 0.2687, 0.0545], ["Se", 0.1543, 0.9344, 0.9931], ["Se", 0.1546, 0.9352, 0.117], ["Mo", 0.6541, 0.6017, 0.0544], ["Se", 0.3207, 0.2684, 0.9929], ["Se", 0.3209, 0.2681, 0.1158], ["Mo", 0.8206, 0.9349, 0.0554], ["Se", 0.4874, 0.6025, 0.993], ["Se", 0.4883, 0.6019, 0.1165], ["Mo", 0.655, 0.1024, 0.0551], ["Se", 0.3207, 0.7682, 0.9938], ["Se", 0.3225, 0.77, 0.1172], ["Mo", 0.8228, 0.4364, 0.055], ["Se", 0.488, 0.1015, 0.9932], ["Se", 0.4882, 0.1028, 0.1167], ["Mo", 0.9884, 0.7683, 0.0552], ["Se", 0.6556, 0.4353, 0.9931], ["Se", 0.6549, 0.4357, 0.1163], ["Mo", 0.9886, 0.2683, 0.0549], ["Se", 0.6547, 0.9355, 0.9934], ["Se", 0.6546, 0.9359, 0.1171], ["O", 0.0001, 0.0269, 0.316], ["O", 0.2538, 0.041, 0.6796], ["O", 0.8997, 0.6752, 0.4913], ["O", 0.2713, 0.3135, 0.3152], ["Ta", 0.1207, 0.3046, 0.8399], ["O", 0.4019, 0.7006, 0.682], ["N", 0.1732, 0.1266, 0.4804], ["O", 0.9246, 0.564, 0.4118], ["Al", 0.2846, 0.2204, 0.2651], ["O", 0.5605, 0.0347, 0.3025], ["O", 0.7548, 0.0232, 0.3369], ["Al", 0.0194, 0.1873, 0.7345], ["O", 0.4795, 0.6519, 0.4772], ["O", 0.9811, 0.9656, 0.6615], ["Ta", 0.2786, 0.8006, 0.4632], ["O", 0.3734, 0.2179, 0.7666], ["O", 0.1894, 0.955, 0.7758], ["O", 0.0851, 0.7082, 0.6866], ["O", 0.5553, 0.3066, 0.6036], ["N", 0.6889, 0.8223, 0.7198], ["O", 0.4379, 0.3033, 0.2358], ["O", 0.4938, 0.7723, 0.5801], ["O", 0.3227, 0.7514, 0.8489], ["Ta", 0.7377, 0.1538, 0.279], ["Al", 0.069, 0.2788, 0.5582], ["O", 0.9861, 0.2389, 0.8895], ["Ta", 0.1671, 0.1372, 0.6529], ["Ta", 0.2088, 0.3972, 0.3562], ["O", 0.3642, 0.0134, 0.466], ["O", 0.866, 0.1195, 0.2483], ["O", 0.4858, 0.8877, 0.4864], ["O", 0.6081, 0.8086, 0.394], ["O", 0.4435, 0.5139, 0.6148], ["O", 0.8711, 0.6205, 0.8977], ["O", 0.2217, 0.0488, 0.2764], ["O", 0.2182, 0.6505, 0.418], ["Ta", 0.376, 0.081, 0.7315], ["O", 0.1808, 0.3574, 0.4308], ["O", 0.2323, 0.3808, 0.5337], ["O", 0.7574, 0.9753, 0.6144], ["Al", 0.6492, 0.3002, 0.6527], ["O", 0.6033, 0.1765, 0.5197], ["Ta", 0.0854, 0.5773, 0.5636], ["O", 0.8687, 0.3145, 0.4302], ["Ta", 0.5367, 0.6298, 0.4141], ["O", 0.2568, 0.9274, 0.863], ["Ta", 0.123, 0.9393, 0.3293], ["O", 0.9726, 0.4692, 0.513], ["N", 0.6947, 0.6083, 0.4099], ["Al", 0.8703, 0.4533, 0.4632], ["O", 0.1515, 0.1591, 0.8366], ["O", 0.8042, 0.2787, 0.3279], ["O", 0.1353, 0.1927, 0.2301], ["O", 0.7589, 0.2344, 0.6409], ["O", 0.62, 0.3151, 0.3812], ["O", 0.5347, 0.1937, 0.6985], ["Al", 0.7283, 0.2546, 0.3872], ["Ta", 0.3272, 0.6097, 0.8142], ["O", 0.9854, 0.6482, 0.5927], ["N", 0.1911, 0.256, 0.7056], ["Al", 0.6101, 0.3279, 0.5335], ["N", 0.514, 0.7035, 0.789], ["O", 0.7339, 0.6332, 0.8149], ["O", 0.391, 0.9253, 0.7578], ["Ta", 0.8925, 0.6503, 0.668], ["O", 0.178, 0.5288, 0.3253], ["O", 0.226, 0.6045, 0.6206], ["O", 0.2119, 0.043, 0.3822], ["Al", 0.9748, 0.0538, 0.2513], ["O", 0.4338, 0.7773, 0.3188], ["Al", 0.5376, 0.0624, 0.4728], ["O", 0.7779, 0.4673, 0.6704], ["Ta", 0.8199, 0.6768, 0.5515], ["Al", 0.3479, 0.3504, 0.7465], ["Ta", 0.2653, 0.7127, 0.3494], ["O", 0.9545, 0.7925, 0.3549], ["O", 0.6057, 0.9954, 0.7003], ["O", 0.0223, 0.263, 0.3581], ["O", 0.6214, 0.0837, 0.4114], ["Ta", 0.5258, 0.8255, 0.7301], ["O", 0.688, 0.2371, 0.229], ["Ta", 0.2251, 0.8138, 0.8059], ["Ta", 0.5825, 0.8047, 0.5205], ["O", 0.9674, 0.8758, 0.8442], ["Ta", 0.5626, 0.9326, 0.3596], ["O", 0.134, 0.8322, 0.4453], ["O", 0.0395, 0.6985, 0.8113], ["O", 0.3897, 0.5516, 0.3717], ["N", 0.2385, 0.6511, 0.762], ["O", 0.0405, 0.1453, 0.5989], ["O", 0.8301, 0.7341, 0.6223], ["Ta", 0.8921, 0.7061, 0.4175], ["O", 0.0401, 0.4471, 0.6934], ["O", 0.6977, 0.4042, 0.4736], ["N", 0.2198, 0.7104, 0.5247], ["O", 0.2919, 0.4211, 0.7921], ["O", 0.4517, 0.3425, 0.526], ["O", 0.9318, 0.8846, 0.4451], ["Al", 0.9013, 0.9693, 0.6043], ["O", 0.6793, 0.7081, 0.535], ["O", 0.9415, 0.9092, 0.2209], ["Al", 0.92, 0.0834, 0.3573], ["O", 0.1829, 0.8053, 0.3238], ["Ta", 0.1819, 0.6197, 0.692], ["Al", 0.6094, 0.4202, 0.4225], ["O", 0.4464, 0.4058, 0.4338], ["O", 0.7236, 0.4967, 0.5588], ["O", 0.7539, 0.9534, 0.5024], ["O", 0.0209, 0.3748, 0.5948], ["Al", 0.9927, 0.2655, 0.4373], ["O", 0.9827, 0.2076, 0.5023], ["O", 0.5144, 0.4856, 0.7329], ["O", 0.9228, 0.0904, 0.4221], ["Al", 0.0848, 0.0083, 0.8036], ["Al", 0.8975, 0.6917, 0.84], ["O", 0.9055, 0.1707, 0.6872], ["O", 0.9756, 0.0191, 0.7569], ["N", 0.8391, 0.7125, 0.7236], ["O", 0.3897, 0.8738, 0.3928], ["O", 0.2979, 0.2345, 0.6092], ["Al", 0.9366, 0.3186, 0.6519], ["Ta", 0.2969, 0.3162, 0.4831], ["O", 0.0141, 0.2785, 0.7851], ["Al", 0.4476, 0.3758, 0.5919], ["Al", 0.2169, 0.0125, 0.4466], ["Al", 0.4009, 0.6362, 0.6191], ["O", 0.217, 0.4836, 0.867], ["Ta", 0.9433, 0.0139, 0.4875], ["Al", 0.7372, 0.0717, 0.6583], ["Al", 0.8736, 0.8866, 0.7136], ["O", 0.9371, 0.9125, 0.5478], ["Ta", 0.6467, 0.6484, 0.7595], ["H", 0.6271, 0.2715, 0.2349], ["H", 0.856, 0.8279, 0.2229], ["H", 0.4427, 0.2802, 0.2019], ["H", 0.1319, 0.267, 0.215], ["H", 0.9466, 0.9063, 0.8747], ["H", 0.7794, 0.5623, 0.9077], ["H", 0.2911, 0.9059, 0.8922], ["H", 0.9508, 0.2804, 0.9113]]}, "definitions": "The barrier for holes is the channel's valence edge less the insulator's, and that for electrons is the insulator's conduction edge less the channel's. By our own rule, the glass's valence edge passes over one filled level for every 20 anions, which in oxides usually puts it 0.2 to 0.7 eV under the highest, and with nitrogen can put it further. Its conduction edge passes over up to as many empty levels that are spread over fewer than ten atoms.", "run_times": ["r²SCAN and HSE06 on the channel in our DFT code, 2 runs (3 to 12 atoms): 10 to 58 s each on 16 vCPUs (AMD EPYC).", "melt, quench and vibrations of the glass with PET-MAD, 6 runs (110 atoms): 1,590 to 1,681 s each on 4 vCPUs (AMD EPYC).", "r²SCAN relaxation of the glass in our DFT code, 6 runs (110 atoms): 153 to 321 s each on 16 vCPUs (AMD EPYC, Intel Xeon).", "levels of the glass in our DFT code, once with HSE06 and twice with dielectric-dependent PBE0, 6 runs (110 atoms): 190 to 351 s each on 16 vCPUs (AMD EPYC).", "melt and quench of the film with PET-MAD, 16 runs (140 atoms): 858 to 1,289 s each on 4 vCPUs (Intel Xeon).", "relaxation of the sheet on the film with PET-MAD and D3, 16 runs (176 atoms): 309 to 745 s each on 4 vCPUs (AMD EPYC, Intel Xeon).", "r²SCAN+rVV10 relaxation of the stack in our DFT code, 16 runs (176 atoms): 89 to 219 s each on 16 vCPUs (AMD EPYC, Intel Xeon)."]}